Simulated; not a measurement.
{"formula": "LiPuO2", "space_group": "P2_1/c", "property": "refractive index and optical absorption", "method": {"name": "r²SCAN by independent particles, moved to HSE06's gap, without excitons, local fields, phonons or spin–orbit coupling", "program": "dft", "known_error": "We have no test on magnets, and in our tests on 54 other crystals with direct gaps over 1.2 eV, it missed the refractive index measured below the gap by 3% on average."}, "notes": ["Spin–orbit coupling, which is left out, splits a partly filled f shell, and may change the gap and this spectrum markedly.", "The onsets share the error of HSE06's gap. We have no test on such magnets, and in our tests on four magnetic dioxides of actinides HSE06 missed the measured gap by 0.3 eV on average.", "The remaining notes are on the crystal's structure and ground state.", "A partly filled 5f shell has several states in r²SCAN, and a calculation can end in one that is up to 0.1 eV per atom above the lowest, with another gap and another ranking of the magnetic orders.", "r²SCAN puts the filled 5f levels of plutonium too high and the empty ones too low, so the real gap may be much wider than r²SCAN's, as it was by 1.5 to 2 eV in our tests of three dioxides.", "With spin–orbit coupling a gap in r²SCAN is usually too narrow, so it needn't be nearer the real one than the gap without.", "r²SCAN can choose the wrong magnetic order, or give one to a crystal that really has none."], "caution": "Some of these results are doubtful; see the notes after them.", "structure": {"cell": {"a": 6.497, "b": 6.082, "c": 6.736, "beta": 120.62}, "sites": [["Li", "4e", 0.1833, 0.1675, 0.399], ["Pu", "4e", 0.2766, 0.6377, 0.5418], ["O", "4e", 0.0516, 0.5983, 0.7297], ["O", "4e", 0.4683, 0.1963, 0.1128]], "relaxed_in": "r²SCAN", "starting_structure": "a calculated one from the Alexandria database"}, "values": {"refractive_index_at_long_wavelengths": 2.11, "electronic_permittivity": 4.47, "refractive_index_at_589_nm": 2.3, "refractive_index_at_589_nm_by_polarisation": {"nearly perpendicular to the bc plane": 2.25, "along b": 2.26, "at 6° from c": 2.38}, "birefringence_at_long_wavelengths": 0.091, "birefringence_at_589_nm": 0.131, "abbe_number": null, "onset_of_direct_absorption_at_1_per_μm_eV": 2.49, "onset_above_band_gap_eV": 0.26, "onset_of_direct_absorption_at_10_per_μm_eV": 2.71, "direct_absorption_at_589_nm_per_μm": 0, "efficiency_of_an_ideal_solar_cell_0.5_μm_thick_by_direct_absorption_percent": 11.8}, "ground_state": {"method": "r²SCAN", "program": "dft", "energy_above_hull_meV_per_atom": 39, "magnetic_order": "ferromagnetic"}, "notes_on_the_results": {"notes": ["Every transition is moved up by 1.87 eV, which makes the least direct gap 2.35 eV, as in HSE06. The band gap in HSE06 is 2.24 eV, and without a phonon or the flip of a spin nothing is absorbed between the two.", "The transition across r²SCAN's least direct gap, at Γ, is forbidden or nearly so: its Kane energy 2|p|²/m is under 0.01 eV. No transition at that point up to 3.0 eV higher has a mean Kane energy of 1 eV.", "Some polarisation reaches 1 per μm at 2.44 eV, and at 2.55 eV all of them do, a spread of 0.10 eV. The first polarisation lies at 7° from c and the last at 15° from a, 82° apart.", "Up to 9 eV, the mean ε₂, smoothed by 0.1 eV, has peaks of 3.6 at 3.1 eV and 2.2 at 5.3 eV.", "The mean index rises by 0.3841 from 656 to 486 nm, for an Abbe number of 3.4, which doesn't count, since the crystal absorbs at or near those wavelengths.", "Sunlight (AM1.5G) offers 10.0 mA/cm² above the band gap of 2.24 eV, of which a film 500 nm thick on a mirror, with no reflection at its front, absorbs 6.6 by direct transitions. With only the radiative loss of a perfect absorber with that gap, a film's efficiency would be 11.8%. That is as uncertain as the absorption near the edge.", "The shift exceeds the gap that it corrects, so the strength of the absorption near the edge is uncertain. Where that absorption is strong, the index is uncertain too, even at long wavelengths. In a magnet one shift for all transitions is crude, and those within an ion's own shell, which colour many such crystals, are missing. With Pu, spin–orbit coupling could lower the edge by anything from almost nothing to about 1.2 eV, and no value from this spectrum is corrected for that. If p, d or f levels of Pu form a band edge, spin–orbit coupling mixes them, which can brighten a weak or forbidden transition, though not one that parity forbids, and can shrink the spread between polarisations. r²SCAN misplaces the f levels of Pu, so the transitions from or to them are unreliable.", "The remaining notes are on the crystal's structure and ground state.", "The ground state's moments on plutonium are the spins alone, without the orbital moments that spin–orbit coupling brings. The real moments on plutonium, and their order, may be quite different, or they may vanish."]}, "run_times": {"this_property": ["HSE06 single point with band energies, 2 runs (16 atoms, 36 k-points, bands at 7 k-points, spin-polarised): 6.6 to 7.2 min each on 16 vCPUs.", "PBEsol+U single point, 2 runs (16 atoms, 20 k-points, spin-polarised): 28 to 63 s each on 4 vCPUs (Intel Xeon).", "PBEsol+U search for the lowest filling of the orbitals (16 atoms, 20 k-points, spin-polarised, light settings): 2.5 min on 4 vCPUs (Intel Xeon).", "r²SCAN single point with independent-particle optics, 2 runs (16 atoms, 180 k-points, spin-polarised): 85 s (1 k-point for the optics, 67 empty bands) and 11 min (97 empty bands, k·p interpolation between the k-points) on 16 vCPUs (Intel Xeon).", "Together these used 7.4 vCPU-hours."]}}